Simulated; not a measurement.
{"formula": "Fe2V(PO4)3", "space_group": "C2/c", "property": "effective masses", "method": {"name": "r²SCAN+U without spin–orbit coupling or phonons, as the bare bands' conductivity masses, averaged over each edge's carriers at 300 K", "program": "The DFT code and BoltzTraP2 26.3.1"}, "notes": ["A carrier's mass is the harmonic mean over directions.", "The distance to the next band is the least at one k-point, among the states within 0.1 eV of the edge.", "The moments are held in their order, which a real crystal may have lost at 300 K. Another order, even of nearly the same energy, can halve or double a heavy mass.", "Values are capped at 50 mₑ. A heavier mass is only rough, and the interpolation's noise can make it far too light.", "These masses can depend strongly on the U, and with the same U two codes differed by a quarter in one of our tests. Real carriers in such a crystal may hop as small polarons, which are left out.", "Coordinates of k are in the reciprocal axes of the conventional cell.", "The remaining notes are on the crystal's structure and ground state.", "The crystal's structure is within 0.1 Å of space group R-3c.", "In our tests on oxides, the gap in r²SCAN with a U missed measured ones by 0.5 eV on average, and was about as often too wide as too narrow.", "r²SCAN+U can choose the wrong magnetic order, or give one to a crystal that really has none.", "With a U, an order of the d orbitals can distort a crystal far more than it really does."], "caution": "Some of these results are doubtful; see the notes after them.", "structure": {"cell": {"a": 14.229, "b": 8.574, "c": 8.395, "beta": 123.54}, "sites": [["Fe", "8f", 0.1046, 0.25, 0.1485], ["V", "4c", 0.25, 0.25, 0], ["P", "4e", 0, 0.548, 0.25], ["P", "8f", 0.1499, 0.1002, 0.5477], ["O", "8f", 0.0343, 0.1405, 0.5032], ["O", "8f", 0.0553, 0.4491, 0.1752], ["O", "8f", 0.0955, 0.3438, 0.9043], ["O", "8f", 0.165, 0.1576, 0.393], ["O", "8f", 0.1747, 0.079, 0.0621], ["O", "8f", 0.2341, 0.1702, 0.7491]], "relaxed_in": "r²SCAN+U (U = 2.5 eV on Fe and 1 eV on V)", "starting_structure": "a calculated one from the Materials Project"}, "values": {"electron_mass_mₑ": "over 50", "electron_masses_by_direction_mₑ": {"along a": "over 50", "along b": "over 50", "normal to the ab plane": "over 50"}, "electron_density_of_states_mass_mₑ": 24, "effective_density_of_conduction_states_at_300_K_per_cm3": 3e+21, "conduction_bottom_at": "zone-boundary point k = (0.5, 0.5, −0.5)", "distance_to_the_next_conduction_band_of_its_spin_eV": 0.77, "hole_mass_mₑ": 34, "hole_masses_by_direction_mₑ": {"normal to the ab plane": 20, "along b": 41, "along a": "over 50"}, "hole_density_of_states_mass_mₑ": 15, "effective_density_of_valence_states_at_300_K_per_cm3": 1.5e+21, "valence_top_at": "zone-boundary point k = (0.5, 0.5, −0.5)", "distance_to_the_next_valence_band_of_its_spin_eV": 0.16}, "ground_state": {"method": "r²SCAN+U", "program": "dft", "energy_above_hull_meV_per_atom": 37, "magnetic_order": "antiferromagnetic", "kind_of_order_is_decided_in_this_method": false}, "notes_on_the_results": {"notes": ["Electrons, whose edge lies at the zone-boundary point k = (0.5, 0.5, −0.5): 93 mₑ along a, 200 along b and 3200 normal to the ab plane, with a harmonic mean of 190. Their density-of-states mass, with all bands and valleys, is 24.3 mₑ. At the edge's own wavevector, the next band of its spin lies 0.81 eV higher. Among the states within 0.1 eV of the edge, that vertical distance falls to about 0.77 eV.", "The valence band comes within 0.02 eV of its top at the zone-boundary point k = (0.5, 0.5, −0.5) too.", "Holes, whose edge lies at the zone-boundary point k = (0.5, 0.5, −0.5): 20.4 mₑ normal to the ab plane, 40.8 along b and 71 along a, with a harmonic mean of 34.2. Their band comes within 0.02 eV of that edge at the zone-boundary point k = (0.5, 0.5, −0.5), where the gap counts as direct. Their density-of-states mass, with all bands and valleys, is 15.5 mₑ. At the edge's own wavevector, the next band of its spin lies 0.24 eV lower. Among the states within 0.1 eV of the edge, that vertical distance falls to about 0.16 eV.", "The gap of these bands, 1.81 eV, is well under HSE06's, 3.42, but HSE06 can overstate the gaps of such compounds, so either may be the nearer.", "The remaining notes are on the crystal's structure and ground state.", "The crystal's relaxation began in space group R-3c with 36 atoms in the primitive cell, and didn't keep that symmetry.", "The magnetic order is undecided, since the lowest states are too close to rank with confidence.", "The gap depends on the order: in r²SCAN+U and on the same k-points, another state, with a net moment of 2.0 μB per formula unit, has a gap that is 0.17 eV narrower."], "on_the_method": {"known_error": "We have no test on magnets or on bands as narrow as its electrons' and holes', whose masses depend strongly on the functional and the U, and whose real carriers often hop as small polarons."}}, "run_times": {"this_property": ["r²SCAN+U single point with band energies, 4 runs (36 atoms, 105 k-points, spin-polarised): from 68 s (bands at 63 k-points) to 3.4 min (bands at 320 k-points) on 16 vCPUs (AMD EPYC), summing to 9.1 min.", "BoltzTraP2, band interpolation and Boltzmann transport (36 atoms, 10 bands, 191 irreducible k-points): 5 s on 4 vCPUs (AMD EPYC).", "Together these used 2.4 vCPU-hours."]}}